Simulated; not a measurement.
{"formula": "Cs3TlTe4", "space_group": "Immm", "property": "spin–orbit splittings at the band edges", "method": {"name": "r²SCAN with spin–orbit coupling", "program": "dft", "known_error": "In our tests on 11 semiconductors with no atom heavier than tellurium, r²SCAN's split-off energies were typically 5% under the measured ones (in Carrier and Wei, arXiv:cond-mat/0403409), while its gaps are usually too narrow, and its spin splittings have had only one test against measurement (Sakano et al., arXiv:1205.3005)."}, "notes": ["The bands, and so the gap, were made self-consistent with spin–orbit coupling, with no atom moved.", "The crystal has an inversion, which with time reversal keeps every level twofold, so no band's spins are split.", "Coordinates of k are in the reciprocal axes of the conventional cell."], "caution": "The crystal's structure or ground state is in some doubt; see the notes after the results.", "values": {"r²SCAN_gap_without_the_coupling_eV": 0.34, "r²SCAN_gap_with_the_coupling_eV": 0.28, "valence_top_at": "near k = (0, 0.32, 0.99)", "conduction_bottom_at": "zone-boundary point k = (0, 0.5, 0.5)", "valence_spin_splitting_meV": 0, "valence_spin_splitting_coefficient_α_eV_Å": 0, "conduction_spin_splitting_meV": 0, "conduction_spin_splitting_coefficient_α_eV_Å": 0}, "structure": {"cell": {"a": 5.594, "b": 6.98, "c": 20.513}, "sites": [["Cs", "2a", 0, 0, 0], ["Cs", "4j", 0.5, 0, 0.2983], ["Tl", "2c", 0.5, 0.5, 0], ["Te", "8l", 0, 0.3004, 0.3786]], "relaxed_in": "r²SCAN+rVV10", "starting_structure": "a calculated one from the Alexandria database"}, "ground_state": {"method": "r²SCAN+rVV10", "program": "dft", "energy_above_hull_meV_per_atom": 91, "magnetic_order": "none"}, "notes_on_the_results": {"notes": ["Without the coupling, neither edge is a threefold level that lies clear of the other bands, so no split-off energy is given.", "The remaining notes are on the crystal's structure and ground state.", "In r²SCAN+rVV10, a gap as narrow as this crystal's is often half the real one, or less."]}, "run_times": {"this_property": ["r²SCAN single point, 2 runs (8 atoms): 8 s (32 k-points) and 18 s (144 k-points) on 4 vCPUs (Intel Xeon).", "r²SCAN single point with band energies (8 atoms, 64 k-points, bands at 61 k-points): 12 s on 16 vCPUs (Intel Xeon).", "r²SCAN single point with band energies (8 atoms, 64 k-points, bands at 29 k-points): 22 s on 4 vCPUs (Intel Xeon).", "r²SCAN+SOC single point with band energies (8 atoms, 36 k-points, with a search for the band edges over many further k-points): 21 s on 16 vCPUs (Intel Xeon).", "Together these used 12 vCPU-minutes."]}}